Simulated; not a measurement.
{"formula": "EuHf(PO4)2", "space_group": "C2/m", "property": "effective masses", "method": {"name": "r²SCAN without spin–orbit coupling or phonons, as the bare bands' conductivity masses, averaged over each edge's carriers at 300 K", "program": "The DFT code and BoltzTraP2 26.3.1", "known_error": "We have no test on magnets or on bands as narrow as its holes', whose masses depend strongly on the functional, and whose real carriers often hop as small polarons."}, "notes": ["A carrier's mass is the harmonic mean over directions.", "The distance to the next band is the least at one k-point, among the states within 0.1 eV of the edge.", "A density-of-states mass is that of one band with both spins which would hold as many carriers.", "Spin–orbit coupling on its heavy atoms can change the masses markedly.", "The moments are held in their order, which a real crystal may have lost at 300 K. Another order, even of nearly the same energy, can halve or double a heavy mass.", "Values are capped at 50 mₑ. A heavier mass is only rough, and the interpolation's noise can make it far too light.", "r²SCAN puts europium's filled 4f states too high, so the holes here may be theirs where a real crystal's aren't.", "Coordinates of k are in the reciprocal axes of the conventional cell.", "The remaining notes are on the crystal's structure and ground state.", "r²SCAN can make the volume of a compound of divalent Eu 5% too small.", "r²SCAN puts europium's filled 4f states too high, so the real gap may be much wider than r²SCAN's.", "With spin–orbit coupling a gap in r²SCAN is usually too narrow, so it needn't be nearer the real one than the gap without.", "r²SCAN can choose the wrong magnetic order, or give one to a crystal that really has none."], "caution": "Some of these results are doubtful; see the notes after them.", "structure": {"cell": {"a": 8.321, "b": 5.324, "c": 7.497, "beta": 92.39}, "sites": [["Eu", "2a", 0, 0, 0], ["Hf", "2c", 0, 0, 0.5], ["P", "4i", 0.3635, 0, 0.7287], ["O", "4i", 0.2357, 0, 0.5755], ["O", "4i", 0.2987, 0, 0.913], ["O", "8j", 0.0306, 0.2627, 0.2971]], "relaxed_in": "r²SCAN", "starting_structure": "a calculated one, made by putting other elements into a structure from the Materials Project or the Crystallography Open Database and relaxing it with the learned potential PET-OMat"}, "values": {"electron_mass_mₑ": 1.4, "electron_masses_by_direction_mₑ": {"along b": 0.94, "at 4° from c": 1.2, "at 4° from the normal to the bc plane": 5.5}, "electron_density_of_states_mass_mₑ": 1.1, "effective_density_of_conduction_states_at_300_K_per_cm3": 3e+19, "conduction_bottom_at": "zone-boundary point k = (1, 0, 0)", "distance_to_the_next_conduction_band_of_its_spin_eV": 0.49, "distance_to_the_conduction_bottom_of_the_other_spin_eV": 0.1, "hole_mass_mₑ": "over 50", "hole_masses_by_direction_mₑ": {"along b": "over 50", "at 13° from [10−1]": "over 50", "at 19° from [101]": "over 50"}, "hole_density_of_states_mass_mₑ": 44, "effective_density_of_valence_states_at_300_K_per_cm3": 7.3e+21, "valence_top_at": "zone-boundary point k = (0.5, 0.5, 0)", "distance_to_the_next_valence_band_of_its_spin_eV": 0.0, "distance_to_the_valence_top_of_the_other_spin_eV": "over 3"}, "ground_state": {"method": "r²SCAN", "program": "dft", "energy_above_hull_meV_per_atom": 11, "magnetic_order": "ferromagnetic", "kind_of_order_is_decided_in_this_method": false}, "notes_on_the_results": {"notes": ["The valence band comes within 0.02 eV of its top at the zone-boundary point k = (1, 0, 0) too.", "Holes, whose edge lies at the zone-boundary point k = (0.5, 0.5, 0): 220 mₑ along b, 770 at 13° from [10−1] and 910 at 19° from [101], with a harmonic mean of 440. Their band comes within 0.02 eV of that edge at the zone-boundary point k = (1, 0, 0), where the gap counts as direct. Their density-of-states mass, that of one band with both spins which would hold as many carriers as all their valleys do, is 43.9 mₑ. At the edge's own wavevector, the next band of its spin lies 0.04 eV lower. Among the states within 0.1 eV of the edge, that vertical distance falls to zero. The other spin's edge lies about 4.56 eV lower.", "The gap of these bands, 0.77 eV, is well under HSE06's, 3.02, so their edges may be other states than the real ones, or have other shapes.", "The remaining notes are on the crystal's structure and ground state.", "Another structure of this formula, one built by analogy with a form of SrTiP₂O₈, in space group C2/c, lies 7 meV per atom below the crystal.", "Going by its formulas, the lowest mixture of competing phases holds more trivalent Eu than the crystal does. r²SCAN binds that ion too weakly, and so puts the crystal too low against that mixture.", "The magnetic order is undecided, since the lowest states are too close to rank with confidence."]}, "run_times": {"this_property": ["r²SCAN single point with band energies, 5 runs (12 atoms, 240 k-points, spin-polarised): from 9 s (bands at 101 k-points) to 45 s (bands at 293 k-points) on 16 vCPUs, summing to 1.9 min.", "BoltzTraP2, band interpolation and Boltzmann transport (12 atoms, 9 bands, 611 irreducible k-points): 11 s on 4 vCPUs (AMD EPYC).", "Together these used 31 vCPU-minutes."]}}